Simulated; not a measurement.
{"material": "YRh on GaAs(001)", "family": "metallic compounds on III–V and II–VI semiconductors", "design": {"semiconductor": "GaAs", "face": "(001)", "contact": "YRh"}, "name": "YRh on GaAs(001)", "semiconductor": "GaAs", "semiconductor_face": "(001)", "contact": "YRh", "contact_structure": "relaxed from COD 2310893", "contact_space_group": "Pm-3m", "spin": "none, so any magnetic order is left out", "terminating_element": null, "segregated_element": null, "method": "Periodic cells of alternating semiconductor and contact, each with two interfaces and its own orientation of the contact, which takes the strain. The learned potential PET-MAD chose each cell's endings and arrangement. Our DFT code then relaxed all but the semiconductor's middle in r²SCAN (PAW, 480 eV). A barrier joins r²SCAN's Fermi level to the bulk's HSE06 band edges through the electrostatic potential in that middle, with spin–orbit coupling in the valence edge. It and the interface energy are means of the cell's two interfaces. The interface energy is against the bulk semiconductor and the strained contact, whose strain energy is the learned potential's, at the chemical potentials given, which are in the middle of any range that is left free, and against the pure element for any added atoms. That with no reservoir has each cell at the potentials that favour it least, of those that the two crystals allow. A relaxation has settled once its forces are under 0.12 eV/Å and the next step promises under 0.03 eV, or once they are under 0.35 eV/Å and two steps have gained under 0.03 eV.", "check_against_measurements": {"summary": "This method failed its comparison with measurements on such contacts. Against 47 published barriers of cleanly laid contacts on III–V crystals, nearly all pure metals and two on an antimony-covered face, it was 0.30 eV off (root mean square), and 0.19 eV too low on average. The difference between two contacts on one crystal was 0.22 eV off, which is worse than the 0.17 eV of predicting none, though the difference between two semiconductors under one metal did beat that. These compounds, the ordered alloys and interface energies are unchecked. So these values are this method's, and aren't known to be a real contact's.", "properties": {}}, "notes": ["arsenic's chemical potential is against its layers as r²SCAN relaxed them, which lie much further apart than in grey arsenic", "every interface is clean and at 0 K; the search lets the outer 3 to 4 Å of each crystal mix, which for a reactive metal can take up most or all of the contact, as that may be only 11 Å thick", "the search is short and can miss the lowest arrangement, and the barriers have no image lowering or band bending", "the k-mesh is shifted to leave out the zone's centre, so states at a band's very edge aren't sampled; a negative barrier means that the Fermi level lies in the band, and its size is rough", "VASP supplied the band edges' small steps from the k-mesh to the true extrema, and the spin–orbit shift"], "caution": "Some of these results are doubtful; see the notes after them.", "electron_barrier_eV": 0.2, "hole_barrier_eV": 1.03, "hse06_band_gap_eV": 1.23, "interface_energy_J_per_m2": -0.4, "interface_energy_with_no_reservoir_J_per_m2": 0.35, "values_are": "means over the cells", "cells_without_a_result": 0, "barrier_standard_error_eV": 0.1, "barrier_standard_error_is": "from the difference between a cell's two interfaces", "chemical_potentials_against_the_elements_eV": {"Ga": -0.45, "As": -0.45, "Y": -0.89, "Rh": -0.89}, "cells": [{"contact_face": "(110)", "contact_strains_percent": [1.7, -4.2], "area_angstrom2": 96.5, "formula": "As54Ga48Rh28Y35", "electron_barrier_eV": 0.18, "hole_barrier_eV": 1.04, "interface_energy_J_per_m2": -0.42, "k_mesh": [6, 2, 1], "largest_force_eV_per_angstrom": 0.055, "relaxation_settled": true, "thickest_mixed_layer_angstrom": 3.1, "contact_atoms": 63, "contact_atoms_over_3.6_angstrom_from_the_semiconductors": 26, "structure_from_the_learned_potential": {"lattice_angstrom": [[4.01, 4.01, 0.0], [-12.029, 12.029, 0.0], [0.611, -3.834, 37.082]], "species": ["Rh", "Rh", "Rh", "Rh", "Rh", "Y", "Rh", "Y", "Y", "Y", "Y", "Y", "As", "Rh", "As", "Ga", "As", "As", "As", "As", "Y", "Y", "Rh", "Ga", "Y", "Ga", "Ga", "Ga", "Y", "Y", "Ga", "As", "As", "As", "As", "As", "As", "Ga", "Ga", "Ga", "Ga", "Ga", "Ga", "As", "As", "As", "As", "As", "As", "Ga", "Ga", "Ga", "Ga", "Ga", "Ga", "As", "As", "As", "As", "As", "As", "Ga", "Ga", "Ga", "Ga", "Ga", "Ga", "As", "As", "As", "As", "As", "As", "Ga", "Ga", "Ga", "Ga", "Ga", "Ga", "As", "As", "As", "As", "As", "As", "Ga", "Ga", "Ga", "Ga", "Ga", "Ga", "As", "As", "As", "As", "As", "As", "Ga", "Ga", "Ga", "Ga", "Ga", "Ga", "As", "As", "As", "As", "As", "As", "Ga", "Ga", "Ga", "Ga", "Ga", "Ga", "Y", "Y", "Y", "Y", "As", "As", "As", "Rh", "Rh", "As", "Y", "Y", "As", "As", "Rh", "Y", "Y", "Y", "Y", "Y", "Rh", "Rh", "Y", "Rh", "Rh", "Rh", "Rh", "Rh", "Rh", "Rh", "Rh", "Rh", "Y", "Y", "Y", "Y", "Y", "Y", "Rh", "Rh", "Rh", "Rh", "Rh", "Rh", "Y", "Y", "Y", "Y", "Y", "Y"], "cartesian_positions_angstrom": [[0.319, 6.363, -14.828], [-0.449, 1.727, -14.808], [-9.146, 13.053, -14.658], [-6.196, 7.893, -14.443], [-3.022, 7.137, -14.583], [1.584, 3.769, -14.674], [-6.034, 12.407, -14.37], [-4.382, 10.022, -14.454], [-7.917, 10.309, -14.441], [-1.036, 9.141, -14.472], [-7.228, 15.249, -14.3], [-1.662, 4.331, -14.419], [0.176, 7.472, -12.533], [1.478, 1.926, -12.536], [-2.098, 6.363, -12.363], [-1.168, 1.731, -12.431], [-6.364, 6.379, -12.268], [-5.879, 13.958, -12.222], [-6.2, 10.318, -12.101], [0.459, 4.088, -12.046], [-8.379, 12.425, -11.693], [-4.196, 8.182, -11.672], [-1.844, 3.998, -11.2], [2.996, 3.345, -11.12], [-8.111, 8.181, -11.022], [-3.075, 5.869, -10.001], [-5.622, 5.944, -9.881], [-6.921, 14.242, -9.847], [0.269, 6.003, -9.962], [0.174, 2.054, -9.798], [-5.346, 9.973, -9.639], [-9.997, 12.15, -8.661], [-2.013, 7.869, -8.663], [2.05, 4.078, -8.667], [-1.942, 3.992, -8.62], [-6.04, 12.097, -8.567], [-6.134, 7.945, -8.481], [-12.016, 11.994, -7.132], [-8.074, 12.011, -7.13], [-4.016, 8.002, -7.12], [0.008, 8.011, -7.126], [0.111, 4.04, -7.065], [-4.132, 12.056, -7.013], [-8.021, 10.051, -5.662], [-8.021, 14.02, -5.702], [-4.009, 6.001, -5.711], [-4.011, 10.001, -5.692], [0.003, 1.99, -5.703], [0.004, 6.036, -5.674], [-6.015, 6.015, -4.253], [-6.015, 10.024, -4.253], [-2.005, 2.005, -4.253], [-2.005, 6.015, -4.253], [-10.024, 10.024, -4.253], [-10.024, 14.034, -4.253], [-6.015, 8.019, -2.835], [-6.015, 12.029, -2.835], [-2.005, 4.01, -2.835], [-2.005, 8.019, -2.835], [-10.024, 12.029, -2.835], [2.005, 4.01, -2.835], [-4.01, 4.01, -1.418], [-4.01, 8.019, -1.418], [0.0, 0.0, -1.418], [0.0, 4.01, -1.418], [-8.019, 8.019, -1.418], [-8.019, 12.029, -1.418], [-4.01, 6.015, 0.0], [-4.01, 10.024, 0.0], [0.0, 2.005, 0.0], [0.0, 6.015, 0.0], [-8.019, 10.024, 0.0], [-8.019, 14.034, 0.0], [-2.005, 2.005, 1.418], [-2.005, 6.015, 1.418], [-10.024, 10.024, 1.418], [2.005, 2.005, 1.418], [-6.015, 6.015, 1.418], [-6.015, 10.024, 1.418], [-2.005, 4.01, 2.835], [-2.005, 8.019, 2.835], [-10.024, 12.029, 2.835], [2.005, 4.01, 2.835], [-6.015, 8.019, 2.835], [-6.015, 12.029, 2.835], [0.0, 0.0, 4.253], [0.0, 4.01, 4.253], [-8.019, 8.019, 4.253], [-8.019, 12.029, 4.253], [-4.01, 4.01, 4.253], [-4.01, 8.019, 4.253], [-0.001, 1.987, 5.677], [-0.024, 6.004, 5.719], [-7.994, 10.04, 5.66], [-8.027, 14.036, 5.717], [-4.018, 6.008, 5.626], [-3.984, 10.04, 5.72], [-5.967, 14.002, 7.05], [-1.989, 2.016, 7.093], [-2.099, 6.015, 7.091], [-6.024, 10.019, 7.099], [-5.929, 6.044, 7.105], [1.969, 2.056, 7.115], [-2.064, 3.989, 8.546], [-2.067, 8.029, 8.525], [-5.935, 8.058, 8.563], [-5.942, 12.064, 8.566], [-10.009, 12.0, 8.567], [1.911, 4.029, 8.625], [-0.107, 7.258, 9.73], [-7.908, 12.909, 9.72], [-3.89, 11.435, 9.845], [-3.983, 8.872, 9.865], [-8.07, 15.565, 9.973], [-0.209, 4.432, 10.132], [1.731, 2.031, 11.089], [-9.662, 10.452, 11.299], [1.75, 6.052, 11.861], [-1.936, 6.194, 12.169], [-4.025, 4.355, 12.005], [-7.727, 8.6, 12.137], [-3.874, 8.363, 12.265], [0.008, 3.653, 12.456], [-7.966, 15.207, 12.473], [-7.955, 12.598, 12.488], [-5.712, 10.655, 12.65], [-5.866, 6.386, 12.679], [0.06, 1.334, 13.395], [-0.142, 5.43, 14.163], [2.015, 4.653, 14.718], [-9.471, 14.009, 14.901], [-0.137, 8.108, 15.037], [-6.164, 13.555, 14.922], [-3.618, 8.316, 15.155], [-6.995, 8.771, 15.199], [-8.091, 11.454, 15.104], [-5.015, 10.821, 15.359], [-0.871, 3.041, 15.444], [-5.64, 6.346, 15.488], [-11.4, 11.992, 15.338], [-2.16, 5.903, 15.483], [-8.535, 9.228, 17.563], [-5.233, 8.604, 17.722], [-7.775, 13.903, 17.478], [-2.479, 3.54, 17.71], [0.916, 2.534, 17.538], [-1.83, 8.046, 17.7], [-6.537, 11.237, 17.626], [-3.231, 10.613, 17.807], [-9.77, 11.878, 17.583], [-0.353, 5.494, 17.623], [2.902, 4.525, 17.533], [-3.84, 6.056, 17.828], [-4.868, 10.966, 20.204], [-5.517, 6.331, 20.292], [-8.139, 11.612, 20.048], [1.233, 4.975, 20.081], [-11.497, 12.29, 20.021], [-2.092, 5.678, 20.173], [-6.818, 8.967, 20.217], [-3.477, 8.325, 20.187], [-6.128, 13.575, 19.996], [-0.792, 2.962, 20.019], [-9.482, 14.305, 19.941], [-0.116, 7.698, 20.202]]}, "structure_relaxed_in_r2scan": {"lattice_angstrom": [[4.01, 4.01, 0.0], [-12.029, 12.029, 0.0], [0.56, -3.905, 37.1]], "species": ["Rh", "Rh", "Rh", "Rh", "Rh", "Y", "Rh", "Y", "Y", "Y", "Y", "Y", "As", "Rh", "As", "Ga", "As", "As", "As", "As", "Y", "Y", "Rh", "Ga", "Y", "Ga", "Ga", "Ga", "Y", "Y", "Ga", "As", "As", "As", "As", "As", "As", "Ga", "Ga", "Ga", "Ga", "Ga", "Ga", "As", "As", "As", "As", "As", "As", "Ga", "Ga", "Ga", "Ga", "Ga", "Ga", "As", "As", "As", "As", "As", "As", "Ga", "Ga", "Ga", "Ga", "Ga", "Ga", "As", "As", "As", "As", "As", "As", "Ga", "Ga", "Ga", "Ga", "Ga", "Ga", "As", "As", "As", "As", "As", "As", "Ga", "Ga", "Ga", "Ga", "Ga", "Ga", "As", "As", "As", "As", "As", "As", "Ga", "Ga", "Ga", "Ga", "Ga", "Ga", "As", "As", "As", "As", "As", "As", "Ga", "Ga", "Ga", "Ga", "Ga", "Ga", "Y", "Y", "Y", "Y", "As", "As", "As", "Rh", "Rh", "As", "Y", "Y", "As", "As", "Rh", "Y", "Y", "Y", "Y", "Y", "Rh", "Rh", "Y", "Rh", "Rh", "Rh", "Rh", "Rh", "Rh", "Rh", "Rh", "Rh", "Y", "Y", "Y", "Y", "Y", "Y", "Rh", "Rh", "Rh", "Rh", "Rh", "Rh", "Y", "Y", "Y", "Y", "Y", "Y"], "cartesian_positions_angstrom": [[0.325, 6.345, -14.742], [-0.432, 1.748, -14.749], [-9.147, 13.078, -14.658], [-6.212, 8.009, -14.268], [-2.999, 7.205, -14.525], [1.611, 3.756, -14.674], [-5.996, 12.42, -14.367], [-4.35, 10.078, -14.384], [-7.919, 10.385, -14.409], [-1.015, 9.204, -14.468], [-7.202, 15.274, -14.321], [-1.662, 4.36, -14.43], [0.159, 7.522, -12.513], [1.496, 1.934, -12.526], [-2.135, 6.339, -12.324], [-1.298, 1.81, -12.414], [-6.331, 6.33, -12.19], [-5.936, 13.954, -12.221], [-6.23, 10.228, -12.011], [0.398, 4.086, -12.067], [-8.377, 12.397, -11.666], [-4.214, 8.201, -11.644], [-1.877, 4.011, -11.093], [3.034, 3.376, -11.213], [-8.114, 8.155, -11.074], [-3.057, 5.871, -9.936], [-5.594, 5.966, -9.82], [-6.968, 14.184, -9.8], [0.271, 5.993, -9.953], [0.199, 2.023, -9.854], [-5.278, 9.978, -9.552], [-10.008, 12.121, -8.666], [-1.986, 7.861, -8.637], [2.018, 4.036, -8.652], [-1.922, 3.919, -8.551], [-6.023, 12.088, -8.511], [-6.114, 7.966, -8.439], [-12.026, 11.992, -7.145], [-8.08, 12.0, -7.141], [-3.993, 8.0, -7.102], [0.041, 8.003, -7.112], [0.102, 4.039, -7.059], [-4.11, 12.049, -7.003], [-8.021, 10.05, -5.648], [-8.025, 14.014, -5.698], [-4.008, 5.997, -5.681], [-4.008, 10.001, -5.666], [0.0, 1.985, -5.691], [0.003, 6.028, -5.65], [-6.015, 6.015, -4.253], [-6.015, 10.024, -4.253], [-2.005, 2.005, -4.253], [-2.005, 6.015, -4.253], [-10.024, 10.024, -4.253], [-10.024, 14.034, -4.253], [-6.015, 8.019, -2.835], [-6.015, 12.029, -2.835], [-2.005, 4.01, -2.835], [-2.005, 8.019, -2.835], [-10.024, 12.029, -2.835], [2.005, 4.01, -2.835], [-4.01, 4.01, -1.418], [-4.01, 8.019, -1.418], [0.0, 0.0, -1.418], [0.0, 4.01, -1.418], [-8.019, 8.019, -1.418], [-8.019, 12.029, -1.418], [-4.01, 6.015, 0.0], [-4.01, 10.024, 0.0], [0.0, 2.005, 0.0], [0.0, 6.015, 0.0], [-8.019, 10.024, 0.0], [-8.019, 14.034, 0.0], [-2.005, 2.005, 1.418], [-2.005, 6.015, 1.418], [-10.024, 10.024, 1.418], [2.005, 2.005, 1.418], [-6.015, 6.015, 1.418], [-6.015, 10.024, 1.418], [-2.005, 4.01, 2.835], [-2.005, 8.019, 2.835], [-10.024, 12.029, 2.835], [2.005, 4.01, 2.835], [-6.015, 8.019, 2.835], [-6.015, 12.029, 2.835], [0.0, 0.0, 4.253], [0.0, 4.01, 4.253], [-8.019, 8.019, 4.253], [-8.019, 12.029, 4.253], [-4.01, 4.01, 4.253], [-4.01, 8.019, 4.253], [0.004, 1.988, 5.66], [-0.019, 6.008, 5.701], [-7.992, 10.038, 5.636], [-8.023, 14.036, 5.708], [-4.016, 6.015, 5.608], [-3.979, 10.038, 5.703], [-5.954, 14.007, 7.052], [-1.979, 2.013, 7.079], [-2.097, 6.027, 7.073], [-6.029, 10.028, 7.081], [-5.923, 6.037, 7.095], [1.97, 2.039, 7.121], [-2.062, 4.007, 8.486], [-2.055, 8.028, 8.501], [-5.913, 8.059, 8.519], [-5.933, 12.056, 8.518], [-9.996, 11.988, 8.574], [1.926, 4.029, 8.582], [-0.074, 7.264, 9.701], [-7.889, 12.894, 9.72], [-3.874, 11.452, 9.81], [-3.977, 8.9, 9.839], [-8.046, 15.53, 9.933], [-0.208, 4.454, 10.04], [1.726, 2.033, 11.066], [-9.598, 10.544, 11.401], [1.729, 5.983, 11.888], [-1.95, 6.225, 12.183], [-3.99, 4.323, 12.006], [-7.705, 8.595, 12.081], [-3.891, 8.373, 12.235], [-0.047, 3.692, 12.336], [-7.915, 15.252, 12.465], [-7.925, 12.675, 12.46], [-5.691, 10.692, 12.653], [-5.854, 6.373, 12.662], [0.123, 1.399, 13.371], [-0.152, 5.383, 14.149], [2.06, 4.721, 14.685], [-9.463, 14.065, 14.948], [-0.124, 8.055, 15.069], [-6.175, 13.506, 14.975], [-3.606, 8.319, 15.164], [-6.996, 8.758, 15.175], [-8.139, 11.478, 15.001], [-5.037, 10.805, 15.327], [-0.819, 3.044, 15.484], [-5.63, 6.338, 15.451], [-11.378, 12.019, 15.286], [-2.165, 5.896, 15.441], [-8.559, 9.205, 17.57], [-5.245, 8.604, 17.761], [-7.809, 13.898, 17.505], [-2.5, 3.484, 17.734], [0.895, 2.504, 17.613], [-1.855, 8.035, 17.764], [-6.568, 11.212, 17.595], [-3.237, 10.597, 17.801], [-9.811, 11.86, 17.566], [-0.415, 5.49, 17.676], [2.85, 4.516, 17.551], [-3.866, 6.042, 17.831], [-4.87, 10.961, 20.202], [-5.537, 6.325, 20.34], [-8.173, 11.582, 20.048], [1.194, 4.938, 20.116], [-11.53, 12.253, 20.053], [-2.145, 5.654, 20.23], [-6.837, 8.962, 20.222], [-3.507, 8.317, 20.241], [-6.16, 13.545, 19.999], [-0.833, 2.924, 20.069], [-9.518, 14.267, 19.991], [-0.163, 7.692, 20.262]]}}, {"contact_face": "(100)", "contact_strains_percent": [5.0, 5.0], "area_angstrom2": 64.3, "formula": "As36Ga31Rh20Y26", "electron_barrier_eV": 0.1, "hole_barrier_eV": 1.12, "interface_energy_J_per_m2": -0.66, "rough_electron_barriers_at_the_semiconductors_upper_and_lower_faces_from_the_field_in_its_middle_eV": [-0.12, 0.32], "k_mesh": [4, 4, 1], "largest_force_eV_per_angstrom": 0.09, "relaxation_settled": true, "thickest_mixed_layer_angstrom": 3.9, "contact_atoms": 46, "contact_atoms_over_3.6_angstrom_from_the_semiconductors": 18, "structure_from_the_learned_potential": {"lattice_angstrom": [[8.019, 0.0, 0.0], [0.0, 8.019, 0.0], [0.241, -2.0, 38.216]], "species": ["Y", "Y", "Y", "Y", "Y", "Rh", "Rh", "Rh", "Rh", "Rh", "As", "As", "As", "Y", "Y", "Y", "As", "Y", "Ga", "Ga", "Y", "Ga", "Ga", "Y", "As", "As", "As", "As", "Ga", "Ga", "Ga", "Ga", "As", "As", "As", "As", "Ga", "Ga", "Ga", "Ga", "As", "As", "As", "As", "Ga", "Ga", "Ga", "Ga", "As", "As", "As", "As", "Ga", "Ga", "Ga", "Ga", "As", "As", "As", "As", "Ga", "Ga", "Ga", "Ga", "As", "As", "As", "As", "Ga", "Ga", "Ga", "Ga", "As", "As", "As", "As", "Y", "Ga", "Ga", "Ga", "As", "As", "Y", "Y", "Y", "Y", "As", "As", "Rh", "Rh", "Rh", "Rh", "Rh", "Y", "Y", "Y", "Y", "Y", "Rh", "Rh", "Rh", "Rh", "Rh", "Y", "Y", "Y", "Y", "Y", "Rh", "Rh", "Rh", "Rh", "Rh"], "cartesian_positions_angstrom": [[7.715, 6.027, -16.564], [1.322, 2.773, -15.967], [2.975, 7.668, -15.976], [4.472, 4.438, -15.951], [6.096, 1.278, -15.894], [0.338, 7.993, -14.73], [3.697, 2.059, -14.638], [1.704, 5.438, -14.725], [7.146, 4.054, -14.683], [5.804, 6.619, -14.625], [7.739, 1.991, -13.461], [3.706, 6.108, -13.441], [7.824, 6.059, -13.066], [1.675, 3.889, -12.466], [1.794, 0.084, -12.382], [5.656, 4.208, -12.375], [3.797, 2.046, -12.203], [5.821, 0.036, -12.24], [7.292, 2.359, -10.876], [3.06, 5.91, -10.724], [0.129, 5.901, -9.996], [5.292, 6.002, -9.903], [1.269, 1.961, -9.671], [4.285, 2.074, -9.491], [6.072, 0.016, -8.692], [2.041, 7.867, -8.702], [2.053, 4.06, -8.614], [6.099, 4.022, -8.574], [0.06, 0.032, -7.138], [4.085, 7.904, -7.144], [0.075, 3.972, -7.052], [4.084, 4.105, -7.06], [4.003, 6.028, -5.637], [4.014, 1.982, -5.75], [8.031, 6.027, -5.701], [8.019, 1.983, -5.674], [6.015, 2.005, -4.253], [6.015, 6.015, -4.253], [2.005, 2.005, -4.253], [2.005, 6.015, -4.253], [6.015, 4.01, -2.835], [6.015, 0.0, -2.835], [2.005, 4.01, -2.835], [2.005, 0.0, -2.835], [0.0, 0.0, -1.418], [0.0, 4.01, -1.418], [4.01, 0.0, -1.418], [4.01, 4.01, -1.418], [0.0, 2.005, 0.0], [0.0, 6.015, 0.0], [4.01, 2.005, 0.0], [4.01, 6.015, 0.0], [2.005, 6.015, 1.418], [2.005, 2.005, 1.418], [6.015, 6.015, 1.418], [6.015, 2.005, 1.418], [2.005, 0.0, 2.835], [2.005, 4.01, 2.835], [6.015, 0.0, 2.835], [6.015, 4.01, 2.835], [4.01, 4.01, 4.253], [4.01, 0.0, 4.253], [8.019, 4.01, 4.253], [8.019, 0.0, 4.253], [4.009, 6.014, 5.713], [4.006, 2.005, 5.675], [8.028, 6.013, 5.654], [8.023, 2.006, 5.72], [5.985, 2.002, 7.091], [2.035, 2.007, 7.107], [6.092, 6.018, 7.081], [1.936, 6.021, 7.101], [5.879, 0.017, 8.595], [5.86, 3.992, 8.6], [2.146, 3.993, 8.632], [2.139, 0.028, 8.633], [4.018, 6.029, 9.455], [8.001, 4.037, 9.676], [8.004, 7.99, 9.711], [3.984, 1.962, 9.853], [-0.014, 1.993, 11.343], [7.961, 6.012, 11.365], [5.995, 3.903, 12.097], [1.938, 4.065, 12.096], [1.898, 0.019, 12.23], [6.058, 7.988, 12.254], [4.004, 6.028, 12.238], [3.944, 1.967, 12.469], [7.607, 1.625, 13.871], [0.341, 6.437, 13.875], [3.976, 0.006, 14.234], [5.408, 5.293, 14.259], [2.488, 2.822, 14.353], [7.955, 4.038, 15.278], [2.987, 5.574, 15.433], [4.948, 2.466, 15.462], [1.544, 0.68, 15.674], [6.381, 7.352, 15.69], [0.71, 6.39, 17.171], [5.541, 4.851, 17.163], [2.373, 3.213, 17.18], [7.224, 1.664, 17.17], [3.964, 0.01, 17.236], [6.347, 7.215, 18.948], [3.155, 5.635, 18.833], [7.975, 4.032, 18.577], [4.769, 2.426, 18.851], [1.581, 0.85, 18.921], [0.777, 6.496, 20.452], [5.482, 4.849, 20.466], [2.437, 3.214, 20.456], [7.137, 1.556, 20.452], [3.966, 0.034, 20.557]]}, "structure_relaxed_in_r2scan": {"lattice_angstrom": [[8.019, 0.0, 0.0], [0.0, 8.019, 0.0], [0.215, -2.045, 38.265]], "species": ["Y", "Y", "Y", "Y", "Y", "Rh", "Rh", "Rh", "Rh", "Rh", "As", "As", "As", "Y", "Y", "Y", "As", "Y", "Ga", "Ga", "Y", "Ga", "Ga", "Y", "As", "As", "As", "As", "Ga", "Ga", "Ga", "Ga", "As", "As", "As", "As", "Ga", "Ga", "Ga", "Ga", "As", "As", "As", "As", "Ga", "Ga", "Ga", "Ga", "As", "As", "As", "As", "Ga", "Ga", "Ga", "Ga", "As", "As", "As", "As", "Ga", "Ga", "Ga", "Ga", "As", "As", "As", "As", "Ga", "Ga", "Ga", "Ga", "As", "As", "As", "As", "Y", "Ga", "Ga", "Ga", "As", "As", "Y", "Y", "Y", "Y", "As", "As", "Rh", "Rh", "Rh", "Rh", "Rh", "Y", "Y", "Y", "Y", "Y", "Rh", "Rh", "Rh", "Rh", "Rh", "Y", "Y", "Y", "Y", "Y", "Rh", "Rh", "Rh", "Rh", "Rh"], "cartesian_positions_angstrom": [[7.734, 6.108, -16.613], [1.302, 2.793, -16.085], [3.012, 7.712, -16.048], [4.479, 4.476, -16.034], [6.102, 1.332, -15.883], [0.417, 8.044, -14.78], [3.644, 2.104, -14.732], [1.786, 5.504, -14.863], [7.218, 4.058, -14.84], [5.842, 6.644, -14.631], [7.701, 1.982, -13.485], [3.746, 6.155, -13.503], [7.875, 6.05, -13.224], [1.75, 3.845, -12.737], [1.795, 0.014, -12.344], [5.68, 4.126, -12.617], [3.826, 1.954, -12.298], [5.898, -0.019, -12.171], [7.375, 2.522, -10.923], [3.23, 5.682, -10.932], [0.302, 5.621, -10.079], [5.458, 5.826, -10.004], [1.355, 2.046, -9.737], [4.441, 2.302, -9.621], [5.92, -0.021, -8.765], [1.954, 7.86, -8.796], [2.123, 4.029, -8.435], [6.111, 4.078, -8.335], [-0.05, 0.063, -7.287], [3.976, 7.917, -7.24], [0.118, 4.002, -6.936], [4.091, 4.055, -6.903], [3.994, 6.075, -5.62], [4.003, 1.925, -5.69], [8.031, 6.104, -5.688], [8.01, 1.946, -5.658], [6.015, 2.005, -4.253], [6.015, 6.015, -4.253], [2.005, 2.005, -4.253], [2.005, 6.015, -4.253], [6.015, 4.01, -2.835], [6.015, 0.0, -2.835], [2.005, 4.01, -2.835], [2.005, 0.0, -2.835], [0.0, 0.0, -1.418], [0.0, 4.01, -1.418], [4.01, 0.0, -1.418], [4.01, 4.01, -1.418], [0.0, 2.005, 0.0], [0.0, 6.015, 0.0], [4.01, 2.005, 0.0], [4.01, 6.015, 0.0], [2.005, 6.015, 1.418], [2.005, 2.005, 1.418], [6.015, 6.015, 1.418], [6.015, 2.005, 1.418], [2.005, 0.0, 2.835], [2.005, 4.01, 2.835], [6.015, 0.0, 2.835], [6.015, 4.01, 2.835], [4.01, 4.01, 4.253], [4.01, 0.0, 4.253], [8.019, 4.01, 4.253], [8.019, 0.0, 4.253], [4.014, 6.014, 5.693], [4.004, 2.005, 5.671], [8.034, 6.015, 5.643], [8.023, 2.007, 5.71], [5.988, 2.002, 7.102], [2.029, 2.006, 7.126], [6.089, 6.016, 7.077], [1.951, 6.017, 7.098], [5.892, 0.01, 8.578], [5.87, 3.997, 8.586], [2.15, 4.003, 8.625], [2.137, 0.016, 8.619], [4.038, 6.027, 9.52], [8.005, 4.044, 9.689], [8.007, 7.964, 9.718], [3.984, 1.959, 9.888], [0.003, 1.973, 11.334], [7.94, 6.021, 11.373], [5.998, 3.909, 12.132], [1.941, 4.033, 12.121], [1.937, 0.016, 12.248], [6.028, 8.005, 12.289], [3.98, 6.012, 12.28], [3.967, 1.974, 12.495], [7.596, 1.654, 13.853], [0.349, 6.438, 13.88], [3.967, 0.002, 14.28], [5.366, 5.274, 14.303], [2.51, 2.817, 14.386], [7.953, 4.038, 15.26], [2.956, 5.579, 15.422], [4.959, 2.463, 15.455], [1.52, 0.692, 15.658], [6.378, 7.336, 15.693], [0.717, 6.407, 17.174], [5.56, 4.854, 17.187], [2.345, 3.217, 17.198], [7.194, 1.645, 17.177], [3.958, 0.012, 17.266], [6.353, 7.219, 18.978], [3.16, 5.63, 18.814], [7.967, 4.026, 18.546], [4.754, 2.428, 18.834], [1.564, 0.843, 18.897], [0.805, 6.468, 20.375], [5.498, 4.851, 20.423], [2.393, 3.211, 20.389], [7.106, 1.596, 20.398], [3.954, 0.032, 20.512]]}}, {"contact_face": "(111)", "contact_strains_percent": [-0.4, -4.2], "area_angstrom2": 96.5, "formula": "As54Ga49Rh29Y37", "electron_barrier_eV": 0.18, "hole_barrier_eV": 1.05, "interface_energy_J_per_m2": -0.26, "rough_electron_barriers_at_the_semiconductors_upper_and_lower_faces_from_the_field_in_its_middle_eV": [-0.01, 0.37], "k_mesh": [4, 2, 1], "largest_force_eV_per_angstrom": 0.112, "relaxation_settled": true, "thickest_mixed_layer_angstrom": 2.0, "contact_atoms": 66, "contact_atoms_over_3.6_angstrom_from_the_semiconductors": 32, "structure_from_the_learned_potential": {"lattice_angstrom": [[-8.019, 0.0, 0.0], [-4.01, -12.029, 0.0], [3.987, 1.222, 38.233]], "species": ["Rh", "Rh", "Rh", "Rh", "Rh", "Y", "Y", "Y", "Y", "Y", "Rh", "Rh", "Rh", "Rh", "As", "As", "Y", "Y", "Y", "As", "As", "Y", "Y", "Y", "As", "As", "Ga", "Ga", "Ga", "Ga", "Ga", "Ga", "As", "As", "As", "As", "As", "As", "Ga", "Ga", "Ga", "Ga", "Ga", "Ga", "As", "As", "As", "As", "As", "As", "Ga", "Ga", "Ga", "Ga", "Ga", "Ga", "As", "As", "As", "As", "As", "As", "Ga", "Ga", "Ga", "Ga", "Ga", "Ga", "As", "As", "As", "As", "As", "As", "Ga", "Ga", "Ga", "Ga", "Ga", "Ga", "As", "As", "As", "As", "As", "As", "Ga", "Ga", "Ga", "Ga", "Ga", "Ga", "As", "As", "As", "As", "As", "As", "Ga", "Ga", "Ga", "Ga", "Ga", "Ga", "As", "As", "As", "As", "As", "As", "Ga", "Ga", "Ga", "Ga", "Ga", "Ga", "As", "As", "As", "As", "As", "Y", "Y", "Ga", "Y", "Y", "Y", "Y", "As", "Rh", "Rh", "Rh", "Rh", "Rh", "Y", "Y", "Y", "Y", "Y", "Rh", "Rh", "Rh", "Rh", "Rh", "Y", "Y", "Y", "Y", "Y", "Rh", "Rh", "Rh", "Rh", "Rh", "Y", "Y", "Y", "Y", "Y", "Rh", "Rh", "Rh", "Rh", "Rh", "Y", "Y", "Y", "Y", "Y"], "cartesian_positions_angstrom": [[-10.232, -10.37, -16.234], [-2.217, -5.674, -16.225], [-6.3, -8.03, -16.11], [-6.098, -3.274, -15.834], [-2.09, -0.739, -15.844], [-3.546, -8.025, -15.231], [-3.24, -3.412, -14.834], [-7.246, -0.608, -14.844], [-7.768, -10.288, -14.844], [-7.778, -5.757, -14.841], [-4.982, -5.792, -14.179], [-4.973, -10.272, -14.183], [-8.563, -2.877, -14.016], [-4.55, -1.142, -14.01], [-10.552, -10.007, -13.503], [-2.54, -6.046, -13.493], [-6.012, -3.474, -12.919], [-1.996, -0.547, -12.917], [-4.864, -8.031, -12.137], [-6.934, -10.032, -11.929], [-6.932, -6.021, -11.93], [-9.076, -8.026, -11.725], [-9.377, -11.793, -11.69], [-9.379, -4.259, -11.685], [-7.844, -1.762, -11.435], [-3.835, -2.264, -11.443], [-2.87, -6.21, -10.09], [-10.89, -9.841, -10.094], [-5.427, -6.03, -9.834], [-5.429, -10.022, -9.833], [-1.889, -1.927, -9.782], [-5.896, -2.094, -9.783], [-2.002, -4.117, -8.624], [-10.017, -11.933, -8.627], [-10.136, -8.026, -8.562], [-6.086, -8.025, -8.518], [-5.998, -11.96, -8.461], [-5.998, -4.091, -8.462], [-8.108, -8.024, -7.125], [-4.094, -8.023, -7.071], [-7.983, -0.031, -7.085], [-3.977, -3.984, -7.082], [-8.062, -4.075, -7.098], [-8.062, -11.969, -7.098], [-8.032, -6.044, -5.678], [-8.013, -2.046, -5.698], [-4.003, -6.001, -5.676], [-4.004, -1.969, -5.698], [-8.031, -10.0, -5.678], [-4.002, -10.045, -5.677], [-6.015, -10.024, -4.253], [-6.015, -6.015, -4.253], [-10.024, -10.024, -4.253], [-10.024, -6.015, -4.253], [-2.005, -2.005, -4.253], [-6.015, -2.005, -4.253], [-6.015, -8.019, -2.835], [-6.015, -4.01, -2.835], [-10.024, -8.019, -2.835], [-2.005, -4.01, -2.835], [-2.005, 0.0, -2.835], [-6.015, 0.0, -2.835], [-4.01, -12.029, -1.418], [-4.01, -8.019, -1.418], [-8.019, -12.029, -1.418], [-8.019, -8.019, -1.418], [-8.019, -4.01, -1.418], [-4.01, -4.01, -1.418], [-4.01, -10.024, 0.0], [-4.01, -6.015, 0.0], [-8.019, -10.024, 0.0], [-8.019, -6.015, 0.0], [-8.019, -2.005, 0.0], [-4.01, -2.005, 0.0], [-6.015, -2.005, 1.418], [-10.024, -10.024, 1.418], [-2.005, -2.005, 1.418], [-6.015, -10.024, 1.418], [-6.015, -6.015, 1.418], [-2.005, -6.015, 1.418], [-10.024, -12.029, 2.835], [-10.024, -8.019, 2.835], [-6.015, -12.029, 2.835], [-6.015, -8.019, 2.835], [-6.015, -4.01, 2.835], [-2.005, -4.01, 2.835], [-4.01, -4.01, 4.253], [-8.019, -12.029, 4.253], [-8.019, -4.01, 4.253], [-4.01, -12.029, 4.253], [-4.01, -8.019, 4.253], [-8.019, -8.019, 4.253], [-3.97, -2.005, 5.695], [-7.998, -10.017, 5.686], [-8.064, -2.006, 5.708], [-4.031, -10.027, 5.696], [-3.988, -6.022, 5.685], [-8.041, -6.012, 5.696], [-6.012, -2.002, 7.01], [-6.008, -6.076, 7.038], [-10.019, -9.954, 7.041], [-6.022, -10.056, 7.138], [-2.012, -5.98, 7.14], [-2.016, -2.006, 7.204], [-9.959, -11.992, 8.405], [-5.946, -4.041, 8.406], [-6.035, -8.042, 8.544], [-10.047, -7.993, 8.552], [-2.068, 0.008, 8.664], [-2.068, -4.019, 8.669], [-11.866, -11.992, 9.838], [-7.851, -4.032, 9.839], [-4.045, -7.967, 9.961], [-8.04, -8.059, 9.957], [-4.226, -0.116, 10.098], [-4.227, -3.899, 10.106], [-7.789, -1.996, 11.42], [-3.98, -9.966, 11.561], [-7.984, -6.065, 11.558], [-8.14, -10.026, 11.679], [-4.132, -6.011, 11.696], [-1.954, -0.034, 11.851], [-1.95, -3.972, 11.855], [-4.315, -2.006, 11.918], [-10.116, -7.771, 12.497], [-6.12, -8.296, 12.565], [-10.166, -11.804, 12.902], [-6.165, -4.221, 12.906], [-2.381, -1.99, 13.869], [-7.872, -1.996, 14.024], [-7.65, -6.657, 14.128], [-3.618, -9.366, 14.139], [-7.602, -11.746, 14.272], [-3.606, -4.244, 14.266], [-4.745, -6.77, 15.053], [-8.794, -9.237, 15.068], [-4.933, -11.571, 15.147], [-8.961, -4.446, 15.148], [-5.001, -1.982, 15.177], [-6.255, -4.403, 15.996], [-10.25, -11.602, 16.052], [-6.195, -9.147, 16.027], [-10.207, -6.865, 16.083], [-2.22, -1.983, 16.36], [-7.575, -11.604, 17.185], [-3.524, -9.223, 17.11], [-7.521, -6.804, 17.081], [-3.583, -4.397, 17.19], [-7.568, -1.975, 17.176], [-8.899, -9.21, 18.092], [-4.872, -6.811, 18.068], [-8.928, -4.378, 18.124], [-4.853, -1.969, 18.212], [-4.863, -11.638, 18.175], [-2.173, -1.963, 19.279], [-10.203, -11.626, 19.206], [-6.226, -9.246, 19.102], [-10.208, -6.811, 19.119], [-6.261, -4.351, 19.124], [-7.489, -11.581, 20.279], [-3.588, -9.235, 20.191], [-7.563, -6.8, 20.065], [-3.605, -4.378, 20.208], [-7.477, -2.005, 20.292], [-9.001, -4.382, 21.21], [-4.771, -1.916, 21.298], [-4.754, -11.67, 21.297], [-8.991, -9.232, 21.194], [-4.879, -6.804, 21.013]]}, "structure_relaxed_in_r2scan": {"lattice_angstrom": [[-8.019, 0.0, 0.0], [-4.01, -12.029, 0.0], [4.005, 1.229, 38.259]], "species": ["Rh", "Rh", "Rh", "Rh", "Rh", "Y", "Y", "Y", "Y", "Y", "Rh", "Rh", "Rh", "Rh", "As", "As", "Y", "Y", "Y", "As", "As", "Y", "Y", "Y", "As", "As", "Ga", "Ga", "Ga", "Ga", "Ga", "Ga", "As", "As", "As", "As", "As", "As", "Ga", "Ga", "Ga", "Ga", "Ga", "Ga", "As", "As", "As", "As", "As", "As", "Ga", "Ga", "Ga", "Ga", "Ga", "Ga", "As", "As", "As", "As", "As", "As", "Ga", "Ga", "Ga", "Ga", "Ga", "Ga", "As", "As", "As", "As", "As", "As", "Ga", "Ga", "Ga", "Ga", "Ga", "Ga", "As", "As", "As", "As", "As", "As", "Ga", "Ga", "Ga", "Ga", "Ga", "Ga", "As", "As", "As", "As", "As", "As", "Ga", "Ga", "Ga", "Ga", "Ga", "Ga", "As", "As", "As", "As", "As", "As", "Ga", "Ga", "Ga", "Ga", "Ga", "Ga", "As", "As", "As", "As", "As", "Y", "Y", "Ga", "Y", "Y", "Y", "Y", "As", "Rh", "Rh", "Rh", "Rh", "Rh", "Y", "Y", "Y", "Y", "Y", "Rh", "Rh", "Rh", "Rh", "Rh", "Y", "Y", "Y", "Y", "Y", "Rh", "Rh", "Rh", "Rh", "Rh", "Y", "Y", "Y", "Y", "Y", "Rh", "Rh", "Rh", "Rh", "Rh", "Y", "Y", "Y", "Y", "Y"], "cartesian_positions_angstrom": [[-10.23, -10.381, -16.232], [-2.236, -5.68, -16.221], [-6.319, -8.03, -16.06], [-6.094, -3.262, -15.854], [-2.087, -0.745, -15.863], [-3.536, -8.029, -15.279], [-3.23, -3.389, -14.842], [-7.235, -0.633, -14.852], [-7.762, -10.3, -14.843], [-7.785, -5.731, -14.847], [-4.979, -5.806, -14.17], [-4.958, -10.264, -14.199], [-8.543, -2.858, -13.988], [-4.525, -1.162, -13.973], [-10.538, -10.02, -13.566], [-2.541, -6.034, -13.548], [-5.984, -3.485, -12.922], [-1.96, -0.522, -12.922], [-4.855, -8.041, -12.25], [-6.949, -10.03, -11.894], [-6.928, -6.022, -11.922], [-9.079, -8.026, -11.914], [-9.375, -11.778, -11.701], [-9.378, -4.267, -11.707], [-7.831, -1.752, -11.428], [-3.82, -2.264, -11.445], [-2.821, -6.259, -10.076], [-10.847, -9.778, -10.077], [-5.412, -6.046, -9.846], [-5.417, -10.0, -9.834], [-1.882, -1.919, -9.782], [-5.89, -2.09, -9.781], [-2.002, -4.116, -8.61], [-10.021, -11.919, -8.61], [-10.176, -8.021, -8.455], [-6.082, -8.02, -8.484], [-5.987, -11.953, -8.453], [-5.985, -4.09, -8.459], [-8.104, -8.02, -7.124], [-4.118, -8.019, -7.019], [-7.976, -0.044, -7.085], [-3.968, -3.968, -7.086], [-8.052, -4.074, -7.114], [-8.055, -11.964, -7.11], [-8.031, -6.041, -5.664], [-8.014, -2.05, -5.682], [-4.008, -5.985, -5.651], [-4.006, -1.96, -5.683], [-8.03, -9.997, -5.662], [-4.008, -10.054, -5.652], [-6.015, -10.024, -4.253], [-6.015, -6.015, -4.253], [-10.024, -10.024, -4.253], [-10.024, -6.015, -4.253], [-2.005, -2.005, -4.253], [-6.015, -2.005, -4.253], [-6.015, -8.019, -2.835], [-6.015, -4.01, -2.835], [-10.024, -8.019, -2.835], [-2.005, -4.01, -2.835], [-2.005, 0.0, -2.835], [-6.015, 0.0, -2.835], [-4.01, -12.029, -1.418], [-4.01, -8.019, -1.418], [-8.019, -12.029, -1.418], [-8.019, -8.019, -1.418], [-8.019, -4.01, -1.418], [-4.01, -4.01, -1.418], [-4.01, -10.024, 0.0], [-4.01, -6.015, 0.0], [-8.019, -10.024, 0.0], [-8.019, -6.015, 0.0], [-8.019, -2.005, 0.0], [-4.01, -2.005, 0.0], [-6.015, -2.005, 1.418], [-10.024, -10.024, 1.418], [-2.005, -2.005, 1.418], [-6.015, -10.024, 1.418], [-6.015, -6.015, 1.418], [-2.005, -6.015, 1.418], [-10.024, -12.029, 2.835], [-10.024, -8.019, 2.835], [-6.015, -12.029, 2.835], [-6.015, -8.019, 2.835], [-6.015, -4.01, 2.835], [-2.005, -4.01, 2.835], [-4.01, -4.01, 4.253], [-8.019, -12.029, 4.253], [-8.019, -4.01, 4.253], [-4.01, -12.029, 4.253], [-4.01, -8.019, 4.253], [-8.019, -8.019, 4.253], [-3.974, -2.006, 5.677], [-7.997, -10.022, 5.667], [-8.064, -2.006, 5.696], [-4.024, -10.026, 5.675], [-3.987, -6.016, 5.667], [-8.036, -6.013, 5.677], [-6.012, -2.008, 7.018], [-6.006, -6.069, 7.04], [-10.015, -9.966, 7.042], [-6.015, -10.048, 7.13], [-2.007, -5.995, 7.134], [-2.02, -2.008, 7.208], [-9.969, -12.007, 8.396], [-5.961, -4.035, 8.404], [-6.045, -8.032, 8.512], [-10.058, -8.009, 8.522], [-2.049, 0.019, 8.629], [-2.053, -4.032, 8.634], [-11.876, -11.991, 9.844], [-7.871, -4.048, 9.855], [-4.058, -7.961, 9.939], [-8.053, -8.076, 9.933], [-4.208, -0.141, 10.059], [-4.209, -3.878, 10.068], [-7.793, -2.002, 11.406], [-3.996, -9.983, 11.515], [-7.997, -6.067, 11.517], [-8.147, -9.984, 11.62], [-4.146, -6.072, 11.647], [-2.003, -0.031, 11.863], [-2.008, -3.994, 11.877], [-4.396, -2.008, 11.971], [-10.107, -7.768, 12.522], [-6.103, -8.313, 12.585], [-10.149, -11.752, 12.896], [-6.15, -4.277, 12.9], [-2.412, -1.991, 13.86], [-7.911, -2.009, 13.933], [-7.636, -6.625, 14.092], [-3.6, -9.405, 14.1], [-7.594, -11.828, 14.305], [-3.61, -4.157, 14.307], [-4.716, -6.751, 15.037], [-8.762, -9.248, 15.057], [-4.924, -11.587, 15.15], [-8.955, -4.433, 15.162], [-5.063, -1.982, 15.17], [-6.265, -4.409, 16.041], [-10.256, -11.591, 16.083], [-6.168, -9.152, 16.032], [-10.179, -6.852, 16.096], [-2.238, -1.982, 16.335], [-7.577, -11.621, 17.198], [-3.506, -9.212, 17.104], [-7.506, -6.813, 17.083], [-3.576, -4.38, 17.215], [-7.579, -1.97, 17.205], [-8.881, -9.208, 18.114], [-4.854, -6.811, 18.084], [-8.914, -4.386, 18.15], [-4.86, -1.972, 18.227], [-4.858, -11.616, 18.182], [-2.171, -1.946, 19.3], [-10.2, -11.625, 19.219], [-6.214, -9.248, 19.111], [-10.201, -6.804, 19.146], [-6.251, -4.36, 19.138], [-7.482, -11.576, 20.283], [-3.579, -9.222, 20.183], [-7.554, -6.808, 20.07], [-3.6, -4.372, 20.221], [-7.476, -2.004, 20.283], [-9.006, -4.374, 21.229], [-4.769, -1.929, 21.321], [-4.738, -11.645, 21.327], [-8.986, -9.228, 21.209], [-4.865, -6.804, 21.056]]}}, {"contact_face": "(110)", "contact_strains_percent": [1.7, -4.2], "area_angstrom2": 96.5, "formula": "As53Ga49Rh33Y38", "electron_barrier_eV": 0.33, "hole_barrier_eV": 0.9, "interface_energy_J_per_m2": -0.25, "rough_electron_barriers_at_the_semiconductors_upper_and_lower_faces_from_the_field_in_its_middle_eV": [0.08, 0.58], "k_mesh": [4, 2, 1], "largest_force_eV_per_angstrom": 0.067, "relaxation_settled": true, "thickest_mixed_layer_angstrom": 4.8, "contact_atoms": 71, "contact_atoms_over_3.6_angstrom_from_the_semiconductors": 30, "structure_from_the_learned_potential": {"lattice_angstrom": [[8.019, 0.0, 0.0], [0.0, 12.029, 0.0], [-0.739, -1.975, 38.505]], "species": ["Rh", "Rh", "Y", "Y", "Y", "Y", "Rh", "Y", "Rh", "Rh", "Rh", "Y", "As", "Rh", "As", "Y", "As", "Rh", "Y", "Rh", "Y", "Y", "Y", "Rh", "As", "As", "As", "Ga", "Ga", "Ga", "Y", "Y", "Ga", "Ga", "Ga", "Ga", "As", "As", "As", "As", "As", "As", "Ga", "Ga", "Ga", "Ga", "Ga", "Ga", "As", "As", "As", "As", "As", "As", "Ga", "Ga", "Ga", "Ga", "Ga", "Ga", "As", "As", "As", "As", "As", "As", "Ga", "Ga", "Ga", "Ga", "Ga", "Ga", "As", "As", "As", "As", "As", "As", "Ga", "Ga", "Ga", "Ga", "Ga", "Ga", "As", "As", "As", "As", "As", "As", "Ga", "Ga", "Ga", "Ga", "Ga", "Ga", "As", "As", "As", "As", "As", "As", "Ga", "Ga", "Ga", "Ga", "Ga", "Ga", "As", "As", "As", "As", "As", "As", "Y", "Y", "Ga", "Y", "Ga", "Ga", "Ga", "Rh", "As", "Ga", "Rh", "As", "Y", "Ga", "Y", "Y", "Y", "Rh", "Rh", "As", "Rh", "As", "As", "Y", "Rh", "Y", "Y", "Y", "Y", "Rh", "Rh", "Y", "Rh", "Rh", "Rh", "Y", "Rh", "Y", "Rh", "Y", "Rh", "Y", "Rh", "Y", "Rh", "Y", "Rh", "Y", "Rh", "Y", "Rh", "Y", "Rh", "Y", "Rh", "Y", "Rh", "Y", "Rh"], "cartesian_positions_angstrom": [[5.422, 0.731, -15.945], [2.744, 2.77, -15.939], [2.799, 5.903, -15.932], [0.089, 1.779, -15.895], [2.784, 11.833, -15.839], [0.188, 7.943, -15.784], [0.18, 4.74, -15.787], [5.513, 9.825, -15.808], [2.88, 8.925, -15.744], [5.543, 6.876, -15.694], [0.078, 10.929, -15.656], [5.397, 3.671, -15.594], [3.866, 1.604, -13.815], [1.832, 7.326, -13.65], [4.396, 5.431, -13.558], [7.104, 5.892, -13.367], [7.421, 2.984, -13.363], [6.985, 8.907, -13.33], [2.11, 3.916, -13.341], [1.378, 1.166, -13.363], [1.538, 10.218, -13.215], [6.273, 0.062, -13.231], [4.404, 8.207, -12.957], [5.163, 3.168, -12.265], [1.173, 6.325, -11.56], [3.859, 10.549, -11.322], [7.62, 10.179, -11.2], [0.271, 0.947, -11.134], [6.673, 7.255, -10.893], [4.971, 5.154, -10.793], [3.18, 1.382, -10.817], [7.955, 4.003, -10.514], [6.049, 1.891, -10.203], [1.868, 9.998, -9.846], [2.774, 5.908, -9.77], [5.712, 10.155, -9.666], [2.137, 3.762, -8.658], [1.793, 0.051, -8.583], [6.099, 8.028, -8.57], [6.052, 3.949, -8.524], [2.112, 7.942, -8.515], [5.781, 0.168, -8.431], [0.068, 8.034, -7.116], [0.091, 3.997, -7.117], [4.067, 7.997, -7.095], [4.036, 3.938, -7.082], [7.893, 0.054, -7.088], [3.785, -0.006, -7.058], [3.985, 1.975, -5.642], [4.023, 5.982, -5.698], [4.016, 10.008, -5.679], [8.019, 2.025, -5.662], [8.039, 6.019, -5.704], [8.012, 10.045, -5.696], [6.015, 10.024, -4.253], [6.015, 2.005, -4.253], [6.015, 6.015, -4.253], [2.005, 10.024, -4.253], [2.005, 2.005, -4.253], [2.005, 6.015, -4.253], [6.015, 0.0, -2.835], [6.015, 4.01, -2.835], [6.015, 8.019, -2.835], [2.005, 12.029, -2.835], [2.005, 4.01, -2.835], [2.005, 8.019, -2.835], [0.0, 8.019, -1.418], [0.0, 0.0, -1.418], [0.0, 4.01, -1.418], [4.01, 8.019, -1.418], [4.01, 0.0, -1.418], [4.01, 4.01, -1.418], [0.0, 10.024, 0.0], [0.0, 2.005, 0.0], [0.0, 6.015, 0.0], [4.01, 10.024, 0.0], [4.01, 2.005, 0.0], [4.01, 6.015, 0.0], [2.005, 6.015, 1.418], [2.005, 10.024, 1.418], [2.005, 2.005, 1.418], [6.015, 6.015, 1.418], [6.015, 10.024, 1.418], [6.015, 2.005, 1.418], [2.005, 8.019, 2.835], [2.005, 12.029, 2.835], [2.005, 4.01, 2.835], [6.015, 8.019, 2.835], [6.015, 12.029, 2.835], [6.015, 4.01, 2.835], [4.01, 4.01, 4.253], [4.01, 8.019, 4.253], [4.01, 0.0, 4.253], [8.019, 4.01, 4.253], [8.019, 8.019, 4.253], [8.019, 0.0, 4.253], [4.029, 6.007, 5.703], [4.043, 10.024, 5.701], [4.038, 2.017, 5.697], [8.023, 5.979, 5.683], [7.96, 10.046, 5.686], [8.014, 2.013, 5.673], [1.979, 10.062, 6.997], [2.009, 2.082, 7.046], [2.019, 5.914, 7.081], [6.041, 1.985, 7.133], [6.026, 5.936, 7.118], [6.01, 10.086, 7.209], [1.897, 8.033, 8.402], [2.0, 0.013, 8.465], [6.091, 7.956, 8.624], [2.081, 3.991, 8.706], [6.046, 4.039, 8.744], [5.968, 12.067, 8.81], [0.098, 2.065, 9.47], [4.037, 2.182, 9.833], [3.911, 8.084, 9.734], [0.058, 5.846, 9.844], [0.092, 8.904, 9.985], [3.817, 10.279, 10.707], [0.05, 11.361, 10.254], [2.509, 0.249, 10.836], [3.35, 6.178, 11.166], [5.337, 4.696, 11.432], [0.3, 1.022, 12.172], [0.437, 7.649, 12.162], [5.432, 0.207, 12.309], [6.997, 2.97, 12.371], [1.907, 4.14, 12.629], [5.633, 7.451, 12.668], [1.397, 10.371, 12.843], [7.441, 5.369, 12.752], [4.559, 2.808, 12.799], [2.636, 1.297, 13.077], [2.756, 7.685, 13.036], [4.157, 9.774, 13.345], [7.381, 11.83, 14.25], [0.693, 7.668, 15.127], [5.725, 1.293, 15.233], [6.039, 4.015, 15.144], [0.746, 2.024, 15.244], [3.413, 5.935, 15.277], [3.407, 11.834, 15.439], [0.755, 4.838, 15.345], [3.344, 2.958, 15.308], [6.06, 9.674, 15.461], [6.069, 6.815, 15.456], [0.889, 10.498, 15.604], [3.35, 8.799, 15.56], [2.068, 9.782, 17.93], [4.744, 10.806, 17.808], [2.076, 3.879, 17.78], [4.728, 4.843, 17.781], [7.391, 11.907, 17.638], [2.038, 0.865, 17.751], [4.723, 7.788, 17.888], [7.442, 8.774, 17.813], [7.402, 5.813, 17.811], [2.053, 6.829, 17.76], [4.728, 1.916, 17.781], [7.373, 2.891, 17.718], [0.724, 7.834, 20.272], [3.405, 8.818, 20.308], [0.684, 1.849, 20.157], [3.399, 2.814, 20.301], [6.098, 9.848, 20.193], [0.714, 10.88, 20.225], [3.42, 5.839, 20.261], [6.083, 6.824, 20.297], [6.054, 3.815, 20.358], [0.718, 4.867, 20.209], [3.398, 11.89, 20.199], [6.044, 0.824, 20.22]]}, "structure_relaxed_in_r2scan": {"lattice_angstrom": [[8.019, 0.0, 0.0], [0.0, 12.029, 0.0], [-0.701, -1.941, 38.502]], "species": ["Rh", "Rh", "Y", "Y", "Y", "Y", "Rh", "Y", "Rh", "Rh", "Rh", "Y", "As", "Rh", "As", "Y", "As", "Rh", "Y", "Rh", "Y", "Y", "Y", "Rh", "As", "As", "As", "Ga", "Ga", "Ga", "Y", "Y", "Ga", "Ga", "Ga", "Ga", "As", "As", "As", "As", "As", "As", "Ga", "Ga", "Ga", "Ga", "Ga", "Ga", "As", "As", "As", "As", "As", "As", "Ga", "Ga", "Ga", "Ga", "Ga", "Ga", "As", "As", "As", "As", "As", "As", "Ga", "Ga", "Ga", "Ga", "Ga", "Ga", "As", "As", "As", "As", "As", "As", "Ga", "Ga", "Ga", "Ga", "Ga", "Ga", "As", "As", "As", "As", "As", "As", "Ga", "Ga", "Ga", "Ga", "Ga", "Ga", "As", "As", "As", "As", "As", "As", "Ga", "Ga", "Ga", "Ga", "Ga", "Ga", "As", "As", "As", "As", "As", "As", "Y", "Y", "Ga", "Y", "Ga", "Ga", "Ga", "Rh", "As", "Ga", "Rh", "As", "Y", "Ga", "Y", "Y", "Y", "Rh", "Rh", "As", "Rh", "As", "As", "Y", "Rh", "Y", "Y", "Y", "Y", "Rh", "Rh", "Y", "Rh", "Rh", "Rh", "Y", "Rh", "Y", "Rh", "Y", "Rh", "Y", "Rh", "Y", "Rh", "Y", "Rh", "Y", "Rh", "Y", "Rh", "Y", "Rh", "Y", "Rh", "Y", "Rh", "Y", "Rh"], "cartesian_positions_angstrom": [[5.374, 0.707, -15.909], [2.756, 2.705, -15.886], [2.786, 5.915, -15.862], [0.081, 1.776, -15.93], [2.729, 11.812, -15.861], [0.158, 7.957, -15.75], [0.196, 4.72, -15.802], [5.473, 9.818, -15.766], [2.863, 8.946, -15.77], [5.513, 6.872, -15.68], [0.036, 10.914, -15.686], [5.386, 3.625, -15.581], [3.854, 1.547, -13.811], [1.795, 7.478, -13.622], [4.448, 5.352, -13.546], [7.125, 5.854, -13.411], [7.427, 2.94, -13.371], [6.96, 8.867, -13.215], [2.121, 3.918, -13.323], [1.39, 1.218, -13.357], [1.533, 10.246, -13.206], [6.297, 0.124, -13.245], [4.346, 8.124, -12.942], [5.136, 3.137, -12.228], [1.164, 6.325, -11.592], [3.889, 10.519, -11.32], [7.632, 10.29, -11.173], [0.312, 0.934, -11.113], [6.675, 7.267, -10.962], [4.986, 5.183, -10.83], [3.194, 1.381, -10.817], [7.927, 4.022, -10.543], [6.076, 1.882, -10.193], [1.887, 10.026, -9.84], [2.794, 5.924, -9.795], [5.726, 10.135, -9.651], [2.125, 3.776, -8.656], [1.82, 0.069, -8.556], [6.093, 7.987, -8.577], [6.08, 3.934, -8.495], [2.1, 7.96, -8.522], [5.796, 0.158, -8.42], [0.06, 8.039, -7.127], [0.105, 4.006, -7.118], [4.064, 8.01, -7.105], [4.042, 3.949, -7.101], [7.901, 0.052, -7.088], [3.794, 0.001, -7.049], [3.986, 1.992, -5.636], [4.021, 5.989, -5.693], [4.017, 10.008, -5.662], [8.025, 2.03, -5.652], [8.04, 6.026, -5.69], [8.012, 10.043, -5.686], [6.015, 10.024, -4.253], [6.015, 2.005, -4.253], [6.015, 6.015, -4.253], [2.005, 10.024, -4.253], [2.005, 2.005, -4.253], [2.005, 6.015, -4.253], [6.015, 0.0, -2.835], [6.015, 4.01, -2.835], [6.015, 8.019, -2.835], [2.005, 12.029, -2.835], [2.005, 4.01, -2.835], [2.005, 8.019, -2.835], [0.0, 8.019, -1.418], [0.0, 0.0, -1.418], [0.0, 4.01, -1.418], [4.01, 8.019, -1.418], [4.01, 0.0, -1.418], [4.01, 4.01, -1.418], [0.0, 10.024, 0.0], [0.0, 2.005, 0.0], [0.0, 6.015, 0.0], [4.01, 10.024, 0.0], [4.01, 2.005, 0.0], [4.01, 6.015, 0.0], [2.005, 6.015, 1.418], [2.005, 10.024, 1.418], [2.005, 2.005, 1.418], [6.015, 6.015, 1.418], [6.015, 10.024, 1.418], [6.015, 2.005, 1.418], [2.005, 8.019, 2.835], [2.005, 12.029, 2.835], [2.005, 4.01, 2.835], [6.015, 8.019, 2.835], [6.015, 12.029, 2.835], [6.015, 4.01, 2.835], [4.01, 4.01, 4.253], [4.01, 8.019, 4.253], [4.01, 0.0, 4.253], [8.019, 4.01, 4.253], [8.019, 8.019, 4.253], [8.019, 0.0, 4.253], [4.037, 6.004, 5.694], [4.03, 10.022, 5.693], [4.037, 2.012, 5.674], [8.028, 5.982, 5.665], [7.95, 10.042, 5.677], [8.007, 2.013, 5.636], [1.966, 10.055, 7.004], [2.001, 2.04, 7.012], [2.025, 5.908, 7.075], [6.036, 1.995, 7.114], [6.042, 5.946, 7.12], [5.995, 10.086, 7.214], [1.894, 8.011, 8.394], [1.945, -0.001, 8.45], [6.108, 7.96, 8.589], [2.085, 3.962, 8.639], [6.048, 4.037, 8.722], [5.952, 12.083, 8.768], [0.1, 2.045, 9.444], [4.027, 2.196, 9.857], [3.918, 8.077, 9.741], [0.109, 5.816, 9.902], [0.101, 8.892, 10.0], [3.856, 10.301, 10.697], [0.018, 11.34, 10.269], [2.53, 0.262, 10.812], [3.308, 6.193, 11.192], [5.295, 4.699, 11.459], [0.306, 1.006, 12.143], [0.387, 7.696, 12.175], [5.467, 0.177, 12.322], [7.019, 2.982, 12.302], [1.935, 4.105, 12.655], [5.563, 7.478, 12.67], [1.401, 10.394, 12.878], [7.42, 5.411, 12.691], [4.579, 2.764, 12.801], [2.65, 1.242, 13.069], [2.715, 7.699, 13.091], [4.122, 9.79, 13.392], [7.376, 11.847, 14.283], [0.668, 7.679, 15.161], [5.705, 1.324, 15.205], [6.058, 4.025, 15.102], [0.781, 2.015, 15.261], [3.4, 5.934, 15.3], [3.418, 11.851, 15.489], [0.774, 4.831, 15.305], [3.372, 3.012, 15.309], [6.048, 9.677, 15.468], [6.064, 6.819, 15.459], [0.889, 10.506, 15.616], [3.314, 8.8, 15.595], [2.062, 9.794, 17.96], [4.75, 10.803, 17.847], [2.091, 3.891, 17.791], [4.738, 4.844, 17.797], [7.393, 11.906, 17.636], [2.042, 0.876, 17.783], [4.722, 7.786, 17.894], [7.434, 8.769, 17.832], [7.394, 5.801, 17.802], [2.041, 6.831, 17.8], [4.756, 1.938, 17.794], [7.397, 2.894, 17.725], [0.714, 7.831, 20.275], [3.413, 8.839, 20.32], [0.712, 1.88, 20.153], [3.411, 2.839, 20.309], [6.102, 9.854, 20.19], [0.72, 10.906, 20.222], [3.427, 5.854, 20.282], [6.087, 6.82, 20.315], [6.059, 3.825, 20.384], [0.728, 4.875, 20.25], [3.417, 11.92, 20.216], [6.064, 0.843, 20.206]]}}], "notes_on_the_results": {"notes": ["in cells 1, 2, 3 and 4 the two interfaces together are rich in the semiconductor's anions, as the search could choose among a face's endings and add atoms; a real contact with fewer to draw on could have another barrier", "at electron barriers under 0.23 eV the Fermi level is inside r²SCAN's own conduction band, whose electrons may hold the barrier up", "in all of its cells the two crystals have mixed, so the interface isn't abrupt: the barrier there is that of the mixed layer found, and not of the contact's own crystal and face, and the interface energy includes the heat of that reaction, as far as this thin cell and short search let it go", "the search could add or remove atoms at the chemical potentials given, as if from a reservoir, and the interface energy includes what that gained; had the two crystals been their only source, with pure elements left over, the same cells would give 0.35 J/m², or less if those elements reacted in turn", "the calculated gap is 0.2 to 0.4 eV narrower than the measured one"]}, "run_times": ["structure search with the learned potential PET-MAD, 5 runs (113 to 173 atoms): 461 to 710 s each on 16 vCPUs (AMD EPYC, Intel Xeon).", "r²SCAN relaxation in our DFT code, 4 runs (113 to 173 atoms): 309 to 768 s each on 16 vCPUs (Intel Xeon).", "r²SCAN single point in our DFT code (165 atoms): 330 s on 60 vCPUs (AMD EPYC).", "r²SCAN single point in our DFT code (113 atoms): 256 s on 16 vCPUs (Intel Xeon).", "r²SCAN single point in our DFT code, 2 runs (169 to 173 atoms): 109 to 115 s each on 60 vCPUs (AMD EPYC)."]}